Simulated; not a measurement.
{"series": "On fluorinated β-Ga₂O₃(010), with 11.6 F per nm², one Ga atom takes one OiPr after another", "what_changes": "their number", "about": "These values are gathered from the members' own records, and the series may have further members that aren't given here. A pair of members is compared in the methods that have both. The methods disagree on it if two put it in opposite orders, each by more than any stated margin, and it's otherwise too close to tell if one is within that margin. Signs are counted likewise. A percentage is null where the mean size is within the margin. Agreement between methods doesn't show that they're right.", "quantities": [{"quantity": "the energy to take up the last ligand from its acid, in eV", "methods_and_checks": ["A model of a step in thermal atomic layer etching. Materials and reagents are varied systematically, so this pair needn't be a known or workable etch. Each value is the energy of its equation's right side less the left, so a large positive one is a very unfavourable step. What isn't in square brackets is a gas. Each gas is the one written molecule, though some would condense or form dimers, as those of Al and Ga do strongly. Plane-wave PAW DFT, with no zero-point terms. Learned potentials proposed the structures, r²SCAN+rVV10 converged them, and any other method is a single point on those. RPBE has no dispersion term, so can put a state that dispersion binds, as it does a large adsorbed molecule, far too high. This sort missed our check against the temperatures at which chlorosilanes and TiCl₄ begin to etch fluoride powders, which tests only an order. Over 17 cases, the energy of an atom's whole removal from one flat face in r²SCAN+rVV10 put 28 of 38 like pairs (74%) in the measured order, where the mark was 75% and chance gives 50%. Those cases rest on seven slabs, and no other ligand or sort of surface was tested. With two or more ligands on the atom, one search alone can miss a far lower form. "], "members": [{"member": "1", "note": "[surface] + iPrOH → [Ga with 1 OiPr] + HF. OiPr is isopropoxide. The whole face can rebuild to a lower form.", "r²SCAN+rVV10": -0.5, "HSE06-D3(BJ)": -0.52, "rev-vdW-DF2": -0.49, "RPBE": 0.1, "ωB97M-V": -0.54}, {"member": "2", "note": "[Ga with 1 OiPr] + iPrOH → [Ga with 2 OiPr] + HF. OiPr is isopropoxide. By a learned potential, the surface with 2 OiPr on its Ga atom and 2 F fewer is metastable by about 0.3 eV. The whole face can rebuild to a lower form.", "r²SCAN+rVV10": -0.05, "HSE06-D3(BJ)": -0.08, "rev-vdW-DF2": -0.04, "RPBE": 0.67, "ωB97M-V": -0.12}, {"member": "3", "note": "[Ga with 2 OiPr] + iPrOH → [Ga with 3 OiPr] + HF. With 3 OiPr, a ligand is mainly bonded to a neighbouring Ga atom. OiPr is isopropoxide. By a learned potential, the surface with 3 OiPr on its Ga atom and 3 F fewer is metastable by about 0.8 eV. The whole face can rebuild to a lower form.", "r²SCAN+rVV10": 0.52, "HSE06-D3(BJ)": 0.47, "rev-vdW-DF2": 0.46, "RPBE": 1.23, "ωB97M-V": 0.43}], "agreement": {"margin": 0.03, "all methods but RPBE": {"on_each_member's_sign": {"agree": 3, "disagree": 0}, "on_each_pair's_order": {"agree": 3, "disagree": 0}}, "all methods": {"on_each_member's_sign": {"agree": 1, "disagree": 2}, "on_each_pair's_order": {"agree": 3, "disagree": 0}}, "HSE06-D3(BJ) against r²SCAN+rVV10": {"on_each_member's_sign": {"agree": 3, "disagree": 0}, "on_each_pair's_order": {"agree": 3, "disagree": 0}, "mean_difference": -0.0333, "mean_absolute_difference_as_percent_of_the_mean_size": 9.3, "mean_absolute_difference_in_changes_between_members_as_percent_of_their_mean_size": 2.9}, "rev-vdW-DF2 against r²SCAN+rVV10": {"on_each_member's_sign": {"agree": 3, "disagree": 0}, "on_each_pair's_order": {"agree": 3, "disagree": 0}, "mean_difference": -0.0133, "mean_absolute_difference_as_percent_of_the_mean_size": 7.5, "mean_absolute_difference_in_changes_between_members_as_percent_of_their_mean_size": 6.9}, "ωB97M-V against r²SCAN+rVV10": {"on_each_member's_sign": {"agree": 3, "disagree": 0}, "on_each_pair's_order": {"agree": 3, "disagree": 0}, "mean_difference": -0.0667, "mean_absolute_difference_as_percent_of_the_mean_size": 18.7, "mean_absolute_difference_in_changes_between_members_as_percent_of_their_mean_size": 4.9}, "RPBE against r²SCAN+rVV10": {"on_each_member's_sign": {"agree": 1, "disagree": 2}, "on_each_pair's_order": {"agree": 3, "disagree": 0}, "mean_difference": 0.677, "mean_absolute_difference_as_percent_of_the_mean_size": 189.7, "mean_absolute_difference_in_changes_between_members_as_percent_of_their_mean_size": 11.8}}}, {"quantity": "the energy for the atom to leave with its ligands, in eV", "methods_and_checks": ["A model of a step in thermal atomic layer etching. Materials and reagents are varied systematically, so this pair needn't be a known or workable etch. Each value is the energy of its equation's right side less the left, so a large positive one is a very unfavourable step. What isn't in square brackets is a gas. Each gas is the one written molecule, though some would condense or form dimers, as those of Al and Ga do strongly. Plane-wave PAW DFT, with no zero-point terms. Learned potentials proposed the structures, r²SCAN+rVV10 converged them, and any other method is a single point on those. RPBE has no dispersion term, so can put a state that dispersion binds, as it does a large adsorbed molecule, far too high. This sort missed our check against the temperatures at which chlorosilanes and TiCl₄ begin to etch fluoride powders, which tests only an order. Over 17 cases, the energy of an atom's whole removal from one flat face in r²SCAN+rVV10 put 28 of 38 like pairs (74%) in the measured order, where the mark was 75% and chance gives 50%. Those cases rest on seven slabs, and no other ligand or sort of surface was tested. With two or more ligands on the atom, one search alone can miss a far lower form. "], "members": [{"member": "1", "note": "[Ga with 1 OiPr] → [vacancy] + GaF₂(OiPr). In r²SCAN+rVV10 the vacancy can heal by 1.2 eV. The whole face can rebuild to a lower form.", "r²SCAN+rVV10": 5.59, "HSE06-D3(BJ)": 5.0, "rev-vdW-DF2": 4.57, "RPBE": 2.36, "ωB97M-V": 5.57}, {"member": "2", "note": "[Ga with 2 OiPr] → [vacancy] + GaF(OiPr)₂. By a learned potential, the surface with 2 OiPr on its Ga atom and 2 F fewer is metastable by about 0.3 eV. In r²SCAN+rVV10 the vacancy can heal by 1.2 eV. The whole face can rebuild to a lower form.", "r²SCAN+rVV10": 5.88, "HSE06-D3(BJ)": 5.31, "rev-vdW-DF2": 4.84, "RPBE": 2.04, "ωB97M-V": 5.93}, {"member": "3", "note": "[Ga with 3 OiPr] → [vacancy] + Ga(OiPr)₃. With 3 OiPr, a ligand is mainly bonded to a neighbouring Ga atom. By a learned potential, the surface with 3 OiPr on its Ga atom and 3 F fewer is metastable by about 0.8 eV. In r²SCAN+rVV10 the vacancy can heal by 1.2 eV. The whole face can rebuild to a lower form.", "r²SCAN+rVV10": 5.67, "HSE06-D3(BJ)": 5.13, "rev-vdW-DF2": 4.65, "RPBE": 1.22, "ωB97M-V": 5.78}], "agreement": {"margin": 0.03, "all methods but RPBE": {"on_each_member's_sign": {"agree": 3, "disagree": 0}, "on_each_pair's_order": {"agree": 3, "disagree": 0}}, "all methods": {"on_each_member's_sign": {"agree": 3, "disagree": 0}, "on_each_pair's_order": {"agree": 1, "disagree": 2}}, "HSE06-D3(BJ) against r²SCAN+rVV10": {"on_each_member's_sign": {"agree": 3, "disagree": 0}, "on_each_pair's_order": {"agree": 3, "disagree": 0}, "mean_difference": -0.567, "mean_absolute_difference_as_percent_of_the_mean_size": 9.9, "mean_absolute_difference_in_changes_between_members_as_percent_of_their_mean_size": 17.2}, "rev-vdW-DF2 against r²SCAN+rVV10": {"on_each_member's_sign": {"agree": 3, "disagree": 0}, "on_each_pair's_order": {"agree": 3, "disagree": 0}, "mean_difference": -1.03, "mean_absolute_difference_as_percent_of_the_mean_size": 18.0, "mean_absolute_difference_in_changes_between_members_as_percent_of_their_mean_size": 6.9}, "ωB97M-V against r²SCAN+rVV10": {"on_each_member's_sign": {"agree": 3, "disagree": 0}, "on_each_pair's_order": {"agree": 3, "disagree": 0}, "mean_difference": 0.0467, "mean_absolute_difference_as_percent_of_the_mean_size": 1.1, "mean_absolute_difference_in_changes_between_members_as_percent_of_their_mean_size": 44.8}, "RPBE against r²SCAN+rVV10": {"on_each_member's_sign": {"agree": 3, "disagree": 0}, "on_each_pair's_order": {"agree": 1, "disagree": 2}, "mean_difference": -3.84, "mean_absolute_difference_as_percent_of_the_mean_size": 67.2, "mean_absolute_difference_in_changes_between_members_as_percent_of_their_mean_size": 420.7}}}, {"quantity": "the energy of the whole removal from this site, in eV", "methods_and_checks": ["A model of a step in thermal atomic layer etching. Materials and reagents are varied systematically, so this pair needn't be a known or workable etch. Each value is the energy of its equation's right side less the left, so a large positive one is a very unfavourable step. What isn't in square brackets is a gas. Each gas is the one written molecule, though some would condense or form dimers, as those of Al and Ga do strongly. Plane-wave PAW DFT, with no zero-point terms. Learned potentials proposed the structures, r²SCAN+rVV10 converged them, and any other method is a single point on those. RPBE has no dispersion term, so can put a state that dispersion binds, as it does a large adsorbed molecule, far too high. This sort missed our check against the temperatures at which chlorosilanes and TiCl₄ begin to etch fluoride powders, which tests only an order. Over 17 cases, the energy of an atom's whole removal from one flat face in r²SCAN+rVV10 put 28 of 38 like pairs (74%) in the measured order, where the mark was 75% and chance gives 50%. Those cases rest on seven slabs, and no other ligand or sort of surface was tested. With two or more ligands on the atom, one search alone can miss a far lower form. "], "members": [{"member": "1", "note": "[surface] + iPrOH → [vacancy] + GaF₂(OiPr) + HF. In r²SCAN+rVV10 the vacancy can heal by 1.2 eV. The whole face can rebuild to a lower form.", "r²SCAN+rVV10": 5.09, "HSE06-D3(BJ)": 4.48, "rev-vdW-DF2": 4.08, "RPBE": 2.45, "ωB97M-V": 5.04}, {"member": "2", "note": "[surface] + 2 iPrOH → [vacancy] + GaF(OiPr)₂ + 2 HF. In r²SCAN+rVV10 the vacancy can heal by 1.2 eV. The whole face can rebuild to a lower form.", "r²SCAN+rVV10": 5.33, "HSE06-D3(BJ)": 4.71, "rev-vdW-DF2": 4.31, "RPBE": 2.81, "ωB97M-V": 5.27}, {"member": "3", "note": "[surface] + 3 iPrOH → [vacancy] + Ga(OiPr)₃ + 3 HF. In r²SCAN+rVV10 the vacancy can heal by 1.2 eV. The whole face can rebuild to a lower form.", "r²SCAN+rVV10": 5.64, "HSE06-D3(BJ)": 4.99, "rev-vdW-DF2": 4.58, "RPBE": 3.21, "ωB97M-V": 5.55}], "agreement": {"margin": 0.03, "all methods but RPBE": {"on_each_member's_sign": {"agree": 3, "disagree": 0}, "on_each_pair's_order": {"agree": 3, "disagree": 0}}, "all methods": {"on_each_member's_sign": {"agree": 3, "disagree": 0}, "on_each_pair's_order": {"agree": 3, "disagree": 0}}, "HSE06-D3(BJ) against r²SCAN+rVV10": {"on_each_member's_sign": {"agree": 3, "disagree": 0}, "on_each_pair's_order": {"agree": 3, "disagree": 0}, "mean_difference": -0.627, "mean_absolute_difference_as_percent_of_the_mean_size": 11.7, "mean_absolute_difference_in_changes_between_members_as_percent_of_their_mean_size": 7.3}, "rev-vdW-DF2 against r²SCAN+rVV10": {"on_each_member's_sign": {"agree": 3, "disagree": 0}, "on_each_pair's_order": {"agree": 3, "disagree": 0}, "mean_difference": -1.03, "mean_absolute_difference_as_percent_of_the_mean_size": 19.2, "mean_absolute_difference_in_changes_between_members_as_percent_of_their_mean_size": 9.1}, "ωB97M-V against r²SCAN+rVV10": {"on_each_member's_sign": {"agree": 3, "disagree": 0}, "on_each_pair's_order": {"agree": 3, "disagree": 0}, "mean_difference": -0.0667, "mean_absolute_difference_as_percent_of_the_mean_size": 1.2, "mean_absolute_difference_in_changes_between_members_as_percent_of_their_mean_size": 7.3}, "RPBE against r²SCAN+rVV10": {"on_each_member's_sign": {"agree": 3, "disagree": 0}, "on_each_pair's_order": {"agree": 3, "disagree": 0}, "mean_difference": -2.53, "mean_absolute_difference_as_percent_of_the_mean_size": 47.3, "mean_absolute_difference_in_changes_between_members_as_percent_of_their_mean_size": 38.2}}}]}